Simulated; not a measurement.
{"subject": "A step of wet etching: the Si–As bond of SiH₂(OH)–AsH₂, attacked in water by water, with 3 further water molecules", "context": "The cluster is a free molecule that stands for one site of arsenic-doped silicon, with no lattice to hold it. The etchant is met in rinses and every aqueous bath. Clusters and etchants are crossed systematically, so this needn't be a workable etch, and one step's rate isn't a film's etch rate.", "cluster_smiles": "O[SiH2:1][AsH2:2]", "etchant_smiles": "[OH2:3]", "numbered_atoms": "1 is the centre, 2 leaves it, and 3 or an atom like it attacks. Protons on N, O, S and halogens are free to move, so the names are of the starting forms.", "total_charge": 0, "method": {"search": "A learned potential (OrbMol-v2), with a correction for the solvent that we fitted to DFT, searched at random for the complexes, intermediates and saddles, with protons passing directly or by way of the other molecules. It kept only paths on which the named etchant breaks the named bond, though a water may bind the centre too, and which leave the cluster's other bonds whole. So an attack by another of the molecules, on another bond or on a capping group may be faster. Most of that search ran on a quicker network that we taught to copy the potential, which then refined the lowest. All structures are closed shells, so no path by way of radicals, or of the solid's own electrons and holes, was searched.", "structures_and_vibrations": "B3LYP-D4 in PySCF, in a C-PCM continuum of water with SMD's radii (but at least 2 Å for metals), then converged the lowest candidates, followed each saddle downhill to both its ends by relaxations in short steps, and gave the vibrations, by differences of its forces. Its basis is def2-SVP on H to F, and def2-TZVP on heavier atoms without the main groups' f functions, with diffuse functions on N, chalcogens and halogens. Every structure, vibration and energy here is from DFT or beyond. ", "energies": "Final energies are single points by PySCF, in the def2-TZVPD basis with density fitting, in SMD's continuum of water at 25 °C, with SMD18's radii for Br and I and at least 2 Å for each metal. Elements past Kr have def2's scalar-relativistic core potentials, and there is no other relativity, no spin–orbit coupling and no counterpoise correction. The second continuum is C-PCM, with 1.2 times the van der Waals radii (1.32 Å for H, and at least 2.4 Å for metals) and no surface tensions. The values in a vacuum are on the same structures. There most ions with two or more negative charges don't bind their last electrons, which only the basis holds in. CCSD(T) is a composite estimate of its basis limit in a vacuum, with ωB97M-V's solvation energy added: Hartree–Fock in quadruple zeta, MP2's correlation extrapolated from triple and quadruple zeta (both by PySCF), and Psi4's DLPNO-CCSD(T) less its local MP2 in triple zeta, with its normal cut-offs, but for a tight one on pairs and looser ones on triples. The bases are jun-cc-pV(n+d)Z for H, B to F and Al to Cl, cc-pwCVnZ for the d block, and aug-cc-pwCVnZ less its highest diffuse shell for the heavier p block, with core potentials from Cu on. The d block's outer cores and the heavier p block's d shells are correlated, and other cores are frozen. On 14 small reactions of ours, the local approximation was 0.014 eV (0.6% of their mean size) from canonical CCSD(T) on average, and at most 0.04 eV (3%), and bound every complex a little too weakly.", "charges_and_bond_orders": "Charges, Wiberg's bond orders (both in intrinsic atomic orbitals) and frontier levels are ωB97M-V's in SMD. Atoms are numbered by their lines in that point's own structure, and angles are in degrees.", "free_energies": "A free energy adds to each method's energy the zero-point and thermal terms of a rigid rotor and harmonic oscillator, with Grimme's free-rotor entropy for soft modes, at 1 mol/L. Each state is the lowest arrangement that was found for it, with no symmetry number or entropy of conformers, so values are for one bond. Changes of conformer and of hydrogen bonds, the moves of protons away from an intermediate's centre or within the reactants' and products' complexes, and a metal's uptake of water are all taken to be fast.", "barriers_and_rates": "The barrier is the largest rise in free energy along the path, from the separate reactants, their complex, or any intermediate that is reached before that rise's top. B3LYP-D4, with estimated thermal terms, judges which minima off the path are so reached. But where such a minimum seemed deep enough to raise the barrier, and its way in lay within about 30 kJ/mol of that top, ωB97M-V at 25 °C settles it for all methods. Every method's barrier is along the path that is lowest by ωB97M-V, which needn't be its own lowest. Rates are Eyring's, with no tunnelling or recrossing. The continuum is that of pure water at 25 °C at every temperature, which is a rough stand-in for a hot or concentrated bath, and its own entropy is counted in the energy. Bringing molecules together costs a gas's entropy here, so a barrier from the separate reactants probably grows too fast with temperature, by roughly 15 kJ/mol in 100 K, and these rates give no reliable activation energy."}, "known_errors": "These calculations missed their check against measurements, in every method. On 31 measured rates of molecules in water, ωB97M-V's barriers are 13 kJ/mol (17%) off on average, which is over a hundredfold in rate. It orders 49 of 53 clearly different pairs of molecules' rates rightly, but its differences are about as far off as the measured ones are large. Against 19 etch rates of Si, Ge and their compounds, each taken as one site's barrier, it's 27 kJ/mol (30%) off, and orders only 16 of 21 clear pairs rightly, so it doesn't predict selectivities. Its 22 activation energies are 30 kJ/mol (51%) too low on average. No molecule tested an oxidation, fluoride's attack on Si, or any bond of Si or Ge but Si–O, and nothing tested HfO₂, ZrO₂, a low-k film or any III–V compound but AlN. In our own tests, three new searches in place of the one, with an earlier and less thorough way of following them up, moved 102 barriers by 4 kJ/mol (6%) on average, 13 of them by over 10, and by at most 26. Converging and vibrating the structures again in a triple-zeta basis on every atom moved 21 smaller cases' barriers by 1.2 kJ/mol (1.4%) on average, and by at most 4. The forces leave out the grid's response. Adding it, on a finer grid, moved 34 structures' free energies by 0.3 kJ/mol on average (0.4% of a typical barrier), and by at most 3.", "separate_reactants": {"about": "The zero of every level is the cluster alone at 1 mol/L, and the etchant together with its waters at 13.8 mol/L, which is pure water's 55.3 shared among such clusters, each in the continuum.", "cluster": {"centre": "Si2", "centre's_charge": 0.97, "centre's_neighbours": [{"atoms": "Si2–As3", "group": "AsH₂, which leaves", "length_ang": 2.373, "bond_order": 0.99, "charge": -0.09}, {"atoms": "Si2–O1", "group": "OH", "length_ang": 1.666, "bond_order": 0.74, "charge": -0.91, "hydrogen_bonds_accepted": 0, "angle_from_the_leaving_atom": 115}, {"atoms": "Si2–H5", "group": "H", "length_ang": 1.487, "bond_order": 0.89, "charge": -0.18, "angle_from_the_leaving_atom": 108}, {"atoms": "Si2–H6", "group": "H", "length_ang": 1.481, "bond_order": 0.92, "charge": -0.17, "angle_from_the_leaving_atom": 110}], "highest_filled_eV": -9.138, "lowest_empty_eV": 1.042}, "etchant_with_its_waters": {"molecules": "4 H₂O", "highest_filled_eV": -11.552}}, "mechanism": "direct: no adduct of the new group was found to lie on the path", "lowest_path_found": [{"point": "the reactants' complex", "molecules": "AsSiH₅O + 4 H₂O", "free_energy_at_25_C_kJ_per_mol": {"ωB97M-V": 15.7, "PBE0-D3(BJ)": 9.7, "r²SCAN-D4": 11.1, "LC-ωPBE-D3(BJ)": 13.8, "CCSD(T)": 17.2, "ωB97M-V in C-PCM": 16.3}, "energy_without_thermal_terms_by_ωB97M-V_kJ_per_mol": -27.1, "centre": "Si2", "centre's_charge": 0.97, "centre's_neighbours": [{"atoms": "Si2–As3", "group": "AsH₂, which leaves", "length_ang": 2.379, "bond_order": 0.96, "charge": -0.1}, {"atoms": "Si2–O1", "group": "OH", "length_ang": 1.66, "bond_order": 0.75, "charge": -0.91, "hydrogen_bonds_accepted": 1, "angle_from_the_leaving_atom": 111}, {"atoms": "Si2–H9", "group": "H", "length_ang": 1.482, "bond_order": 0.91, "charge": -0.17, "angle_from_the_leaving_atom": 113}, {"atoms": "Si2–H10", "group": "H", "length_ang": 1.488, "bond_order": 0.9, "charge": -0.18, "angle_from_the_leaving_atom": 108}]}, {"point": "saddle 1", "what": "Between the two ends of its descents, Si2–O6 forms, Si2–As3 breaks and H17 moves from O6 to O4.", "unstable_mode_per_cm": "76i", "that_mode_mostly_changes": ["Si2–As3"], "free_energy_at_25_C_kJ_per_mol": {"ωB97M-V": 77.1, "PBE0-D3(BJ)": 76.5, "r²SCAN-D4": 72.1, "LC-ωPBE-D3(BJ)": 82.9, "CCSD(T)": 84.5, "ωB97M-V in C-PCM": 76.5}, "energy_without_thermal_terms_by_ωB97M-V_kJ_per_mol": 38.2, "centre": "Si2", "centre's_charge": 1.31, "centre's_neighbours": [{"atoms": "Si2–As3", "group": "AsH₂, which leaves", "length_ang": 3.259, "bond_order": 0.22, "charge": -0.67}, {"atoms": "Si2–O1", "group": "OH", "length_ang": 1.672, "bond_order": 0.69, "charge": -0.89, "hydrogen_bonds_accepted": 1, "angle_from_the_leaving_atom": 78}, {"atoms": "Si2–O6", "group": "OH", "length_ang": 1.7, "bond_order": 0.66, "charge": -0.86, "hydrogen_bonds_accepted": 1, "angle_from_the_leaving_atom": 178}, {"atoms": "Si2–H9", "group": "H", "length_ang": 1.471, "bond_order": 0.88, "charge": -0.2, "angle_from_the_leaving_atom": 78}, {"atoms": "Si2–H10", "group": "H", "length_ang": 1.473, "bond_order": 0.88, "charge": -0.19, "angle_from_the_leaving_atom": 77}]}, {"point": "intermediate 1", "what": "an intermediate with the bond broken and a new group on the centre", "molecules": "SiH₄O₂ + AsH₂⁻ + H₃O⁺ + 2 H₂O", "free_energy_at_25_C_kJ_per_mol": {"ωB97M-V": 51.6, "PBE0-D3(BJ)": 48.3, "r²SCAN-D4": 39.3, "LC-ωPBE-D3(BJ)": 56.7, "CCSD(T)": 59.1, "ωB97M-V in C-PCM": 50.1}, "energy_without_thermal_terms_by_ωB97M-V_kJ_per_mol": 11.5, "centre": "Si2", "centre's_charge": 1.39, "centre's_neighbours": [{"atoms": "Si2–As3", "group": "AsH₂, which leaves", "length_ang": 4.341, "bond_order": 0, "charge": -0.59}, {"atoms": "Si2–O1", "group": "OH", "length_ang": 1.649, "bond_order": 0.75, "charge": -0.88, "hydrogen_bonds_accepted": 1, "angle_from_the_leaving_atom": 49}, {"atoms": "Si2–O4", "group": "OH", "length_ang": 1.662, "bond_order": 0.73, "charge": -0.88, "hydrogen_bonds_accepted": 1, "angle_from_the_leaving_atom": 81}, {"atoms": "Si2–H9", "group": "H", "length_ang": 1.473, "bond_order": 0.9, "charge": -0.18, "angle_from_the_leaving_atom": 153}, {"atoms": "Si2–H10", "group": "H", "length_ang": 1.479, "bond_order": 0.88, "charge": -0.2, "angle_from_the_leaving_atom": 87}], "imaginary_modes_counted_as_real_per_cm": ["28i"]}, {"point": "saddle 2", "what": "Between the two ends of its descents, H17 moves from O6 to As3.", "unstable_mode_per_cm": "494i", "that_mode_mostly_changes": ["As3–H17", "O6–H17"], "free_energy_at_25_C_kJ_per_mol": {"ωB97M-V": 47.1, "PBE0-D3(BJ)": 43.6, "r²SCAN-D4": 33.3, "LC-ωPBE-D3(BJ)": 51.9, "CCSD(T)": 54.6, "ωB97M-V in C-PCM": 44.7}, "energy_without_thermal_terms_by_ωB97M-V_kJ_per_mol": 13.1, "note": "By ωB97M-V, with the thermal terms, it lies under a neighbouring minimum, and so is no barrier from that side.", "centre": "Si2", "centre's_charge": 1.39, "centre's_neighbours": [{"atoms": "Si2–As3", "group": "AsH₂, which leaves", "length_ang": 4.36, "bond_order": 0, "charge": -0.51}, {"atoms": "Si2–O1", "group": "OH", "length_ang": 1.65, "bond_order": 0.75, "charge": -0.88, "hydrogen_bonds_accepted": 1, "angle_from_the_leaving_atom": 50}, {"atoms": "Si2–O4", "group": "OH", "length_ang": 1.661, "bond_order": 0.73, "charge": -0.88, "hydrogen_bonds_accepted": 1, "angle_from_the_leaving_atom": 78}, {"atoms": "Si2–H9", "group": "H", "length_ang": 1.473, "bond_order": 0.9, "charge": -0.18, "angle_from_the_leaving_atom": 153}, {"atoms": "Si2–H10", "group": "H", "length_ang": 1.479, "bond_order": 0.88, "charge": -0.2, "angle_from_the_leaving_atom": 89}], "other_changing_bonds": [{"atoms": "As3–H17", "length_ang": 1.969, "bond_order": 0.41}, {"atoms": "O6–H17", "length_ang": 1.143, "bond_order": 0.5}], "other_imaginary_modes_counted_as_real_per_cm": ["22i"]}, {"point": "the products' complex", "molecules": "SiH₄O₂ + AsH₃ + 3 H₂O", "free_energy_at_25_C_kJ_per_mol": {"ωB97M-V": -59.5, "PBE0-D3(BJ)": -49.8, "r²SCAN-D4": -56.4, "LC-ωPBE-D3(BJ)": -54.7, "CCSD(T)": -55.0, "ωB97M-V in C-PCM": -52.4}, "energy_without_thermal_terms_by_ωB97M-V_kJ_per_mol": -93.8, "centre": "Si2", "centre's_charge": 1.38, "centre's_neighbours": [{"atoms": "Si2–As3", "group": "AsH₃, which leaves", "length_ang": 4.288, "bond_order": 0, "charge": 0.12}, {"atoms": "Si2–O1", "group": "OH", "length_ang": 1.647, "bond_order": 0.77, "charge": -0.94, "hydrogen_bonds_accepted": 0}, {"atoms": "Si2–O5", "group": "OH", "length_ang": 1.643, "bond_order": 0.78, "charge": -0.95, "hydrogen_bonds_accepted": 0}, {"atoms": "Si2–H9", "group": "H", "length_ang": 1.477, "bond_order": 0.89, "charge": -0.2}, {"atoms": "Si2–H10", "group": "H", "length_ang": 1.484, "bond_order": 0.85, "charge": -0.23}], "imaginary_modes_counted_as_real_per_cm": ["22i"]}], "barrier": {"at_25_C_kJ_per_mol": {"ωB97M-V": 77.1, "PBE0-D3(BJ)": 76.5, "r²SCAN-D4": 72.1, "LC-ωPBE-D3(BJ)": 82.9, "CCSD(T)": 84.5, "ωB97M-V in C-PCM": 76.5}, "range_over_the_methods_kJ_per_mol": 12.4, "that_range_as_percent_of_ωB97M-V's_barrier": 16, "by_ωB97M-V_it_runs": "from the separate reactants to saddle 1", "its_parts_by_ωB97M-V_kJ_per_mol": {"energy_in_a_vacuum": 123.5, "the_continuum": -85.3, "zero_point_energy": 2.8, "thermal_enthalpy": 0.6, "minus_T_times_entropy": 35.5}, "the_same_rise_by_the_structures'_B3LYP-D4_kJ_per_mol": 88.5}, "rates": [{"celsius": 25, "barrier_by_ωB97M-V_kJ_per_mol": 77.1, "log10_of_the_rate_per_second_in_pure_water": {"ωB97M-V": -0.7, "PBE0-D3(BJ)": -0.6, "r²SCAN-D4": 0.2, "LC-ωPBE-D3(BJ)": -1.7, "CCSD(T)": -2.0, "ωB97M-V in C-PCM": -0.6}}, {"celsius": 80, "barrier_by_ωB97M-V_kJ_per_mol": 84.8, "log10_of_the_rate_per_second_in_pure_water": {"ωB97M-V": 0.3, "PBE0-D3(BJ)": 0.4, "r²SCAN-D4": 1.1, "LC-ωPBE-D3(BJ)": -0.5, "CCSD(T)": -0.8, "ωB97M-V in C-PCM": 0.4}}, {"celsius": 160, "barrier_by_ωB97M-V_kJ_per_mol": 96.3, "log10_of_the_rate_per_second_in_pure_water": {"ωB97M-V": 1.3, "PBE0-D3(BJ)": 1.4, "r²SCAN-D4": 2.0, "LC-ωPBE-D3(BJ)": 0.7, "CCSD(T)": 0.5, "ωB97M-V in C-PCM": 1.4}}], "net_reaction": {"about": "That bond's reaction with the neutral reagent, between separate molecules in the continuum with no explicit water, each at 1 mol/L but for water, which is pure. Against eight measured equilibria, ωB97M-V's net reactions are 28 kJ/mol (109%) too favourable for the four in which HF replaces a borate's OH, and 6 (47%) off on average for the rest.", "smiles": "O + O[SiH2][AsH2] >> O[SiH2]O + [AsH3]", "free_energy_at_25_C_kJ_per_mol": {"ωB97M-V": -82.7, "PBE0-D3(BJ)": -67.6, "r²SCAN-D4": -78.7, "LC-ωPBE-D3(BJ)": -74.6, "CCSD(T)": -79.4, "ωB97M-V in C-PCM": -87.2}, "energy_without_thermal_terms_by_ωB97M-V_kJ_per_mol": -66.4}, "other_saddles_or_held_points": {"about": "These are the structures' own B3LYP-D4 energies, with no thermal terms, above the reactants' complex. None is on the paths above.", "list": [{"between": ["the reactants' complex", "an adduct"], "is_a_saddle": true, "energy_kJ_per_mol": 84.0, "changing_bonds_ang": ["O–H 1.56", "O–H 1.19", "O–H 1.22", "O–H 1.02"]}, {"between": ["intermediate 1", "an adduct"], "is_a_saddle": true, "energy_kJ_per_mol": 84.5, "changing_bonds_ang": ["Si–As 3.16"]}, {"between": ["the reactants' complex", "the products' complex"], "is_a_saddle": true, "energy_kJ_per_mol": 99.6, "changing_bonds_ang": ["Si–As 3.58", "O–H 1.44", "O–H 1.07"]}, {"between": ["the products' complex", "an adduct"], "is_a_saddle": true, "energy_kJ_per_mol": 100.3, "changing_bonds_ang": ["Si–As 3.14", "O–H 1.07", "O–H 1.41"]}]}, "starts_in_the_search": 7779, "series": ["SiH₂(OH) bound to a dopant, in which what changes is the group that leaves", "SiH₂(OH)–AsH₂ with each etchant"], "structures_ang": {"the separate cluster": ["O -0.643 0.157 1.534", "Si -0.761 0.339 -0.118", "As 1.219 -0.132 -1.340", "H -0.331 -0.695 1.877", "H -1.839 -0.531 -0.658", "H -1.136 1.759 -0.305", "H 2.106 0.590 -0.330", "H 1.386 -1.488 -0.660"], "the reactants' complex": ["O 0.925 -0.375 1.510", "Si -0.607 -0.610 2.103", "As -2.226 -0.381 0.374", "O 1.486 2.033 0.272", "O -0.046 -1.003 -2.382", "O 0.213 1.709 -2.128", "O 1.752 -1.849 -0.525", "H 1.244 -0.977 0.772", "H -0.767 0.389 3.186", "H -0.746 -1.976 2.675", "H -2.148 1.142 0.388", "H -3.379 -0.426 1.374", "H 1.298 1.209 0.781", "H 1.142 2.753 0.821", "H -0.896 -1.197 -1.954", "H 0.035 -0.017 -2.313", "H -0.667 2.109 -2.062", "H 0.636 1.872 -1.247", "H 1.643 -2.804 -0.402", "H 1.109 -1.600 -1.241"], "saddle 1": ["O 1.336 -0.942 0.135", "Si 0.271 -1.310 -1.101", "As 3.058 -0.873 -2.733", "O -1.855 0.410 1.409", "O 0.563 0.802 2.102", "O -1.183 -1.482 -0.238", "O -2.775 2.441 0.111", "H 2.220 -0.796 -0.268", "H -0.061 -0.189 -1.993", "H 0.484 -2.620 -1.740", "H 4.111 -1.721 -2.006", "H 3.676 0.433 -2.215", "H -0.914 0.634 1.777", "H -2.208 1.224 0.902", "H 0.961 0.171 1.450", "H 0.790 0.452 2.978", "H -1.686 -0.336 0.737", "H -1.336 -2.330 0.210", "H -2.072 3.053 -0.163", "H -3.381 2.979 0.646"], "intermediate 1": ["O 1.113 -0.881 0.534", "Si -0.043 -1.830 1.228", "As 0.560 -0.605 -2.893", "O -1.575 -1.289 0.880", "O 1.866 1.735 0.861", "O 0.097 1.928 -1.029", "O -2.100 1.347 0.188", "H 1.066 -0.765 -0.448", "H 0.157 -1.683 2.680", "H 0.065 -3.228 0.759", "H 1.827 -1.317 -2.403", "H -0.351 -1.650 -2.239", "H -2.250 1.888 0.980", "H -2.070 -1.749 0.182", "H 0.808 1.944 -0.297", "H 1.686 0.772 0.973", "H 0.297 1.061 -1.616", "H 1.587 2.151 1.692", "H -1.951 0.431 0.518", "H -0.790 1.740 -0.549"], "saddle 2": ["O 1.152 -0.909 0.579", "Si -0.037 -1.845 1.237", "As 0.522 -0.564 -2.893", "O -1.556 -1.315 0.822", "O 1.890 1.729 0.853", "O 0.089 1.916 -1.067", "O -2.123 1.342 0.210", "H 1.164 -0.823 -0.401", "H 0.096 -1.670 2.693", "H 0.098 -3.249 0.794", "H 1.737 -1.240 -2.247", "H -0.453 -1.521 -2.199", "H -2.249 1.871 1.013", "H -1.985 -1.727 0.053", "H 0.800 1.928 -0.349", "H 1.701 0.772 0.983", "H 0.284 0.985 -1.701", "H 1.614 2.162 1.676", "H -1.962 0.422 0.524", "H -0.782 1.737 -0.579"], "the products' complex": ["O 0.334 0.142 -2.427", "Si -1.074 -0.637 -2.075", "As -1.383 1.603 1.569", "O 0.063 -1.938 1.251", "O -0.863 -2.050 -1.264", "O 1.498 1.416 -0.310", "O 2.553 -0.861 0.851", "H 0.783 0.643 -1.702", "H -1.681 -0.996 -3.372", "H -1.946 0.267 -1.286", "H -2.609 2.282 0.977", "H -1.613 2.162 2.967", "H -2.116 0.300 1.856", "H -0.431 -1.247 1.721", "H -0.544 -2.016 -0.319", "H 0.977 -1.569 1.149", "H 1.985 2.244 -0.447", "H 0.749 1.641 0.283", "H 2.291 -0.021 0.409", "H 3.028 -1.365 0.172"]}, "run_times": ["search by a learned potential (OrbMol-v2) plus a model of solvation, 2 runs (12 to 20 atoms): 287 to 1,138 s each on 16 vCPUs (AMD EPYC).", "convergence of saddles, with the descents to their ends, by B3LYP-D4 in C-PCM water, in PySCF, 6 runs (20 atoms): 327 to 606 s each on 8 vCPUs (AMD EPYC, Intel Xeon).", "relaxation of the lowest candidates by B3LYP-D4 in C-PCM water, in PySCF, 4 runs (20 atoms): 28 to 283 s each on 8 vCPUs (AMD EPYC, Intel Xeon).", "vibrations by B3LYP-D4 in C-PCM water, in PySCF, 5 runs (20 atoms): 290 to 547 s each on 16 vCPUs (AMD EPYC, Intel Xeon).", "search by a learned potential (OrbMol-v2) plus a model of solvation, 4 runs (3 to 8 atoms): 10 to 135 s each on 4 vCPUs (AMD EPYC).", "relaxation of the lowest candidates by B3LYP-D4 in C-PCM water, in PySCF, 5 runs (3 to 12 atoms): 17 to 133 s each on 4 vCPUs (AMD EPYC, Intel Xeon).", "vibrations by B3LYP-D4 in C-PCM water, in PySCF, 5 runs (3 to 12 atoms): 7 to 235 s each on 4 vCPUs (AMD EPYC, Intel Xeon).", "def2-TZVPD single points in PySCF, in four functionals in SMD water, and in ωB97M-V also in C-PCM and a vacuum, 10 runs (3 to 20 atoms): 18 to 469 s each on 4 vCPUs (AMD EPYC, Intel Xeon)."]}